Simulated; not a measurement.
{"formula": "Sc4RuGa", "space_group": "P4/mmm", "property": "Bader charges", "method": {"name": "r²SCAN, with Bader's analysis of the density", "program": "our DFT code", "known_error": "In our tests on over 100 crystals, our DFT code's and VASP's mean charges of an element differed by 0.01 e in the median, and by about 0.3 e at most, in perchlorates, where our DFT code's match a calculation with all the electrons."}, "notes": ["Sites are numbered by element in the order of the structure's list, and are given only where an element's atoms differ by 0.05 e or more.", "A Bader charge is not an oxidation state: in a salt it's usually smaller, and in an alloy it also counts how the atoms share the space.", "Our own script averages the atoms' charges, and gives any maximum of the density on a bond between two like atoms of a non-metal or metalloid to those atoms.", "Electrons between the atoms, as in an electride, count as an atom's unless the density has a maximum there.", "The remaining notes are on the crystal's structure and ground state.", "r²SCAN can give a metal moments that are too large, or that the real one lacks, and can choose the wrong order."], "structure": {"cell": {"a": 3.275, "c": 11.238}, "sites": [["Sc", "2g", 0, 0, 0.3431], ["Sc", "2h", 0.5, 0.5, 0.1339], ["Ru", "1a", 0, 0, 0], ["Ga", "1d", 0.5, 0.5, 0.5]], "relaxed_in": "r²SCAN", "starting_structure": "a calculated one from the Alexandria database"}, "values": {"mean_charges_e": {"Sc": 1.02, "Ru": -2.36, "Ga": -1.73}, "charges_of_unlike_sites_e": {"Sc1": 0.8, "Sc2": 1.25}, "mean_basin_volumes_Å3": {"Sc": 15.6, "Ru": 29.7, "Ga": 28.7}}, "ground_state": {"method": "r²SCAN", "program": "our DFT code", "energy_above_hull_meV_per_atom": 74, "magnetic_order": "antiferromagnetic"}, "run_times": {"this_property": ["Our DFT code, r²SCAN single point with Bader charges (12 atoms, 512 k-points, spin-polarised): 29 s on 16 vCPUs (AMD EPYC)."]}}